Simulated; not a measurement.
{"step": "AlH3Cl* → AlH2Cl* + H*", "face": "Al₃Ti(110)", "about": "Part of a network of reactions for the thermal atomic layer deposition of Al3Ti on itself. The slab was cut from the crystal at rev-vdW-DF2's lattice (a = 3.833, c = 8.610 Å), and is 8.1 Å thick, with its lowest 57% of atoms held and Al outermost. In rev-vdW-DF2 it had the lowest surface energy of 23 endings of 9 low-index faces that aren't polar, each in its smallest cell, at chemical potentials midway between those of the film's equilibria with its two neighbouring solids. In rev-vdW-DF2's tests of this slab with Cl, CO and an adatom, a finer k-mesh than the energies' moved an energy of adsorption by up to 0.03 eV (1.9%), a wider cell (where the site was the same) by 0.007 eV (0.5%), and more held layers by 0.07 eV (4.5%), where the percentages are of those energies' mean size.", "method": "Plane-wave PAW DFT in our DFT code. rev-vdW-DF2 made the structures and vibrations, from starts that learned potentials proposed, and r²SCAN+rVV10, optB88-vdW and RPBE are single points on those structures. optB88-vdW is close kin to rev-vdW-DF2, so their agreement shows little, and RPBE has no dispersion, so it binds large fragments too weakly. A star marks what is adsorbed. Each fragment is alone in its cell on a clean face, where a film that grows is crowded and rough. Energies are electronic, with no zero-point energy unless they say so. The slab is Al66Ti18, with its lowest 48 atoms held, in a cell of 1.40 nm² by 25 Å, with a dipole correction. Its k-mesh is 2×2 shifted for structures and 3×3 shifted for energies, which are extrapolated from a Gaussian smearing of 0.2 eV. Each energy had a search for lower electronic states. rev-vdW-DF2's also tested for a magnet, and the other methods have spin only where it found one. Wavenumbers are with the slab held still, so by the reduced mass the stretch of a bond to one of its atoms is too low, by up to about half where that atom is much the lighter. Reactants and products are each at their lowest found, and apart, from runs that aren't among those timed here. Atoms count as bonded within 1.22 times the sum of their covalent radii plus 0.1 Å, and hollows of different stacking aren't told apart.", "search": "The learned potential PET-MAD began 18 scans and 40 guesses with the bonds half made, and refined the lowest, which it also tried at 24 other places. Another learned potential climbed from 32 copies of the lowest tops. DFT tried 3 of the lowest paths, and a lower one may exist. Moves between sites and conformers are taken to be faster than the step. One calculator jumped between all these structures, which is the likely cause of any warning on its trajectory's energy.", "known_errors": ["Against 15 barriers of small molecules on Ru, Rh, Ir and NiAl, derived from measurements (three are those of functionals that match molecular beams, one of them RPBE), the mean absolute error was 0.41 eV (46% of the mean size) in rev-vdW-DF2, 0.50 (55%) in r²SCAN+rVV10, 0.35 (39%) in optB88-vdW and 0.16 (18%) in RPBE. On average rev-vdW-DF2 put the 7 from the gas 0.56 eV (77%) too low, the 5 splittings on the surface 0.29 eV (31%) too low and the 3 recombinations 0.28 eV (22%) too high. In rev-vdW-DF2, 29 differences between them of over 0.2 eV (0.87 on average) were 58% off, and 86% had the right sign. So rev-vdW-DF2 missed our pass mark (0.2 eV and 25%, with differences under 50% off and 85% right in sign). RPBE met it. Trends between faces are barely tested. No measured case had a halogen, a precursor or a large ligand, or was on Mo or a silicide.", "In all 26 whole reactions that were checked against tabulated enthalpies (of metal halides, carbonyls and RuO₄), all four methods put the way from the gaseous precursor to the film too far uphill, by a mean 1.6 to 1.9 eV a molecule (47% to 57% of the mean size). Their spread doesn't show this error, and how it's shared among the steps is unknown.", "A random 162 steps were searched again on PET-MAD alone, about three times as hard and from another seed. In rev-vdW-DF2 its top was over 0.1 eV lower (about 14% of a typical barrier) in 24, and that much higher in 11. Only 10 of the lower ones were converged saddles that lead to the products, and those were at most 0.5 eV lower.", "As a test of the program alone, VASP made r²SCAN+rVV10 single points on the same structures for 1099 steps of smaller fragments without spin. Its barriers differed from our DFT code's by a mean 0.004 eV (0.6% of their mean size), and by at most 0.03."], "outcome": "The top is a saddle that was converged on DFT's forces, with a negative curvature along its mode. DFT relaxations from its two sides gave the structures before and after it. Those could stop at 0.05 eV/Å, so either may be a shelf and no true minimum. The saddle's mode hardly changes the reacting Al–H distance, so it's mainly another motion, such as a turn, a slide or an approach to the slab.", "top_above_the_reactants_eV": {"rev-vdW-DF2": 0.16, "r²SCAN+rVV10": 0.2, "optB88-vdW": 0.19, "RPBE": 0.23, "range": "0.07 eV, 36% of their mean size (0.04 eV without RPBE)"}, "reaction_energy_eV": {"rev-vdW-DF2": -0.09, "r²SCAN+rVV10": -0.1, "optB88-vdW": -0.1, "RPBE": -0.12, "range": "0.03 eV, 29% of their mean size (0.01 eV without RPBE)", "signs": "agree"}, "rates": {"about": "By transition-state theory, at kT/h over the highest in free energy of the top and the two sides, with no tunnelling, diffusion or count of equivalent paths. Where two fragments meet, a constant is per site, and is to be multiplied by both coverages. The adsorbate's atoms vibrate harmonically on a rigid slab, with imaginary modes and those under 50 cm⁻¹ raised to that, which understates the entropy of what is loosely bound.", "°C": [200, 300, 400], "forward": {"rev-vdW-DF2_zero_point_change_to_the_top_eV": -0.05, "rev-vdW-DF2_prefactor_over_the_top_at_300_°C_per_s": "2.6e+12", "log10_rate_constant_per_s": {"rev-vdW-DF2": [11.1, 11.4, 11.6], "r²SCAN+rVV10": [10.7, 11.1, 11.3], "optB88-vdW": [10.8, 11.2, 11.4], "RPBE": [10.5, 10.8, 11.1], "range": [0.6, 0.6, 0.5], "range_without_RPBE": [0.4, 0.3, 0.3]}}, "backward": {"rev-vdW-DF2_zero_point_change_to_the_top_eV": -0.06, "rev-vdW-DF2_prefactor_over_the_top_at_300_°C_per_s": "3.2e+12", "log10_rate_constant_per_s": {"rev-vdW-DF2": [10.3, 10.8, 11.1], "r²SCAN+rVV10": [9.8, 10.3, 10.7], "optB88-vdW": [10.0, 10.5, 10.9], "RPBE": [9.4, 10.0, 10.4], "range": [0.9, 0.8, 0.7], "range_without_RPBE": [0.5, 0.5, 0.4]}}}, "in_rev-vdW-DF2": {"apart": {"AlH3Cl*": "Al to 2 Al and 1 Ti; H to 1 Al (×2); H to 1 Al and 1 Ti", "AlH2Cl*": "Al to 2 Al and 1 Ti; H to 1 Al (×2)", "H*": "H to 2 Al and 1 Ti"}, "along_the_path": {"before": {"eV_against_the_top_on_the_structures_mesh": -0.08, "parting_Al1–H4_Å": 1.89, "bonded": "Al to 2 Al and 1 Ti; Cl to 1 Al; H to 1 Al; H to 1 Al and 1 Ti"}, "top": {"eV_against_the_top_on_the_structures_mesh": 0.0, "parting_Al1–H4_Å": 2.31, "bonded": "Al to 3 Al and 1 Ti; Cl to 1 Al; H to 1 Al; H to 2 Al and 1 Ti"}, "after": {"eV_against_the_top_on_the_structures_mesh": -0.12, "parting_Al1–H4_Å": 2.3, "bonded": "Al to 2 Al and 1 Ti; H to 1 Al (×2); H to 2 Al and 1 Ti"}}, "at_the_top": {"bonds_to_the_slab_Å": {"Al1–Al(s)": [2.6, 2.8, 3.01], "Al1–Ti(s)": [2.71], "Cl2–Al(s)": [2.66], "H3–Al(s)": [1.77], "H4–Ti(s)": [1.86], "H4–Al(s)": [1.93, 1.95]}, "own_bonds_Å": {"Al1–Cl2": 2.26, "Al1–H3": 1.76, "Al1–H5": 1.66}, "bader_charge_e": -1.86, "bader_charges_e": {"Al1": 1.51, "Cl2": -0.84, "H3": -0.86, "H4": -0.9, "H5": -0.76}, "work_function_eV": {"clean": 4.3, "with_it": 4.51}, "d_band_centre_of_the_bonded_atoms_when_clean_eV": 1.23, "largest_move_of_a_slab_atom_Å": 0.15, "wavenumbers_cm-1": "72i 81 120 142 248 346 384 494 547 584 622 1185 1245 1302 1562", "structure_Å": "Al1 0.00 0.00 1.35; Cl2 1.74 -0.88 2.49; H3 -1.03 -1.38 1.70; H4 1.81 0.48 0.01; H5 -0.74 1.29 2.09; Ti(s) 0.52 0.19 -1.30; Al(s) -0.94 -2.05 0.06; Al(s) 1.86 -1.99 0.07; Al(s) -0.88 2.33 0.07; Al(s) 3.25 0.13 -1.24; Al(s) 1.84 2.43 -0.05"}}, "run_times": ["a search for a fragment's poses with the learned potential PET-MAD (89 atoms): 185 s on 16 vCPUs (AMD EPYC).", "a search for a step's saddles with the learned potential PET-MAD (89 atoms): 809 s on 16 vCPUs (AMD EPYC).", "rev-vdW-DF2 search for a saddle and its ends in our DFT code, with the learned potential PET-MAD choosing the steps, 2 runs (89 atoms): 356 to 932 s each on 16 vCPUs (AMD EPYC, Intel Xeon).", "rev-vdW-DF2 relaxation of a slab in our DFT code (84 atoms): 22 s on 16 vCPUs (AMD EPYC).", "rev-vdW-DF2 single point on a slab in our DFT code, with a search for lower electronic states, 3 runs (84 to 89 atoms): 16 to 716 s each on 16 vCPUs (AMD EPYC, Intel Xeon).", "r²SCAN+rVV10 single point on a slab in our DFT code, with a search for lower electronic states, 2 runs (84 to 89 atoms): 87 to 112 s each on 16 vCPUs (AMD EPYC).", "optB88-vdW single point on a slab in our DFT code, with a search for lower electronic states, 2 runs (84 to 89 atoms): 23 to 36 s each on 16 vCPUs (AMD EPYC).", "RPBE single point on a slab in our DFT code, with a search for lower electronic states, 2 runs (84 to 89 atoms): 21 to 25 s each on 16 vCPUs (AMD EPYC).", "searches for saddles and their ends with a learned potential, and not DFT (89 atoms): 23 s on one shared H100.", "rev-vdW-DF2 force constants of an adsorbate by finite differences in our DFT code (89 atoms): 268 s on 16 vCPUs (AMD EPYC)."]}